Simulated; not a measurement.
{"formula": "Ag2ZnSnS4", "space_group": "I-4", "property": "elastic stiffness", "method": {"name": "r²SCAN, from the stresses under strains of about 1% with the atoms relaxed, at 0 K", "program": "dft", "known_error": "In our tests of r²SCAN on semiconductors and insulators without moments, the bulk modulus was typically 6% from the measured one (167 crystals), and the shear modulus 4%, mostly too high (57)."}, "notes": ["The constants are the independent ones, in Voigt's notation, with x along a and y in the plane of a and b.", "The first three moduli are a polycrystal's, as Hill's means of Reuss's and Voigt's bounds, and they give the sound speeds and the Debye temperature. The hydrostatic bulk modulus is a single crystal's, in the limit of zero pressure. The minimum conductivity is Cahill's estimate of what vibrations alone would carry in the same solid fully disordered, at high temperature, and isn't the crystal's.", "An elastically stable crystal can still have unstable vibrations.", "The values leave out spin–orbit coupling.", "The remaining notes are on the crystal's structure and ground state.", "r²SCAN puts Cu's and Ag's filled d levels too high, so such a compound's gap is typically 0.6 to 1.1 eV too narrow, and can close."], "values": {"bulk_modulus_GPa": 61.5, "shear_modulus_GPa": 17.0, "young_modulus_GPa": 46.8, "poisson_ratio": 0.37, "elastically_stable": true, "elastic_constants_GPa": {"C11": 77.5, "C12": 55.8, "C13": 54.3, "C33": 71.2, "C44": 22.1, "C66": 27.6, "C16": -0.5}, "density_g_per_cm3": 4.77, "hydrostatic_bulk_modulus_GPa": 61.4, "bulk_modulus_bounds_GPa": [61.4, 61.7], "shear_modulus_bounds_GPa": [15.6, 18.5], "universal_anisotropy_index": 0.94, "bulk_over_shear_modulus": 3.62, "young_moduli_along_x_y_z_GPa": [30.3, 30.3, 27.0], "linear_compressibilities_along_x_y_z_per_TPa": [4.7, 4.7, 6.87], "longitudinal_sound_speed_km_per_s": 4.2, "transverse_sound_speed_km_per_s": 1.89, "mean_sound_speed_km_per_s": 2.13, "debye_temperature_K": 223, "minimum_lattice_thermal_conductivity_W_per_m_K": 0.55}, "measured": ["Measured: density 4.822 g/cm³ (pirquitasite, calculated from X-ray cell, X-ray diffraction).", "Measured: density 4.822 g/cm³ (pirquitasite, X-ray density, natural mineral)."], "structure": {"cell": {"a": 5.818, "c": 10.861}, "sites": [["Ag", "2a", 0, 0, 0], ["Ag", "2c", 0, 0.5, 0.25], ["Zn", "2b", 0, 0, 0.5], ["Sn", "2d", 0, 0.5, 0.75], ["S", "8g", 0.2238, 0.2448, 0.6213]], "relaxed_in": "r²SCAN", "starting_structure": "a calculated one from the Alexandria database"}, "ground_state": {"method": "r²SCAN", "program": "dft", "energy_above_hull_meV_per_atom": 0, "magnetic_order": "none"}, "run_times": {"this_property": ["r²SCAN relaxation in a fixed cell for the elastic constants, 5 runs (8 atoms, 300 k-points): from 7 s (1 step) to 41 s (5 steps) on 16 vCPUs (AMD EPYC), summing to 1.9 min.", "r²SCAN single point for the elastic constants (8 atoms, 300 k-points): 9 s on 4 vCPUs (AMD EPYC).", "Together these used 31 vCPU-minutes."]}}